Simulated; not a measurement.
{"material": "amorphous Co₈₇Nb₁₃", "nominal_atomic_percent": {"Co": 87.0, "Nb": 13.0}, "how_its_cells_were_made": "The learned potential PET-OMat-S 1.0 cooled 4 melts of about 100 atoms (starting temperature 1800 to 1900 K) at 14 to 44 K/ps, with its pressure corrected to DFT's, to 45% of their starting temperature, and then to 300 K in a few ps. VASP, in r²SCAN at one k-point, with collinear spin from a ferromagnetic start, then relaxed each glass's atoms and volume at 0 K. So fast a quench leaves more disorder than a real glass has, and the composition may really crystallise or unmix.", "cell": "Number 4 of 4. One cell's values scatter about the glass's.", "atoms_in_the_cell": {"Co": 87, "Nb": 13}, "structure": {"method": "A learned potential's quench, relaxed in r²SCAN by VASP.", "cubic_cell_side_angstrom": 10.568, "positions_angstrom": {"Co": [[7.41, 7.97, 7.13], [2.59, 1.99, 0.97], [7.68, 0.07, 4.13], [6.79, 2.97, 3.24], [9.41, 9.12, 0.13], [10.56, 3.73, 2.7], [2.22, 4.57, 7.88], [2.3, 3.13, 5.89], [9.49, 8.49, 4.34], [0.09, 3.03, 7.47], [9.62, 10.45, 2.34], [0.95, 1.44, 3.06], [3.93, 6.28, 0.42], [6.87, 9.42, 0.33], [7.12, 4.95, 1.94], [0.99, 10.31, 1.14], [5.03, 0.67, 0.73], [0.09, 2.07, 1.04], [3.04, 9.38, 5.29], [1.06, 5.97, 2.1], [1.56, 3.21, 9.65], [3.18, 0.04, 2.21], [4.97, 9.84, 8.94], [8.21, 3.48, 7.99], [0.08, 4.45, 0.33], [9.07, 7.38, 8.91], [9.83, 7.18, 6.47], [6.34, 2.11, 7.65], [5.66, 6.35, 6.64], [2.13, 1.82, 7.72], [6.62, 0.72, 9.49], [1.03, 7.15, 8.02], [4.57, 3.36, 4.59], [9.35, 4.54, 6.17], [6.58, 10.43, 6.84], [8.65, 1.07, 8.17], [0.05, 2.84, 5.0], [8.32, 5.13, 10.04], [2.36, 4.37, 1.14], [4.57, 8.82, 0.57], [2.91, 10.27, 10.31], [3.05, 1.87, 3.75], [1.28, 9.6, 3.47], [10.17, 5.89, 4.16], [3.33, 7.98, 9.26], [6.35, 1.63, 5.14], [3.51, 6.05, 2.88], [4.33, 3.68, 7.26], [7.91, 8.96, 2.33], [8.52, 4.27, 3.92], [9.35, 5.56, 1.84], [1.03, 8.65, 9.82], [7.9, 9.48, 8.8], [7.95, 6.25, 5.39], [10.39, 6.77, 0.08], [10.25, 7.97, 2.19], [5.1, 10.13, 4.69], [8.74, 0.79, 0.11], [4.06, 5.95, 8.37], [1.75, 0.77, 5.34], [0.04, 0.78, 6.85], [5.74, 9.78, 2.49], [7.99, 7.18, 0.68], [8.04, 6.8, 3.18], [7.97, 5.78, 7.69], [5.96, 5.38, 0.09], [10.33, 5.17, 8.52], [8.55, 1.96, 5.96], [8.76, 9.78, 6.29], [3.8, 8.64, 3.17], [9.02, 1.96, 3.32], [3.6, 5.27, 5.66], [5.87, 5.48, 4.01], [5.12, 1.42, 3.03], [2.88, 7.3, 6.72], [4.83, 8.7, 6.91], [1.88, 5.9, 9.87], [4.44, 7.27, 4.8], [9.54, 2.86, 9.66], [6.1, 4.6, 8.5], [7.24, 1.04, 1.81], [10.06, 0.3, 4.63], [10.17, 9.3, 8.09], [8.6, 3.19, 1.35], [0.67, 9.11, 5.94], [0.99, 5.31, 6.1], [3.91, 4.12, 9.86]], "Nb": [[5.7, 7.17, 2.05], [6.09, 7.44, 9.29], [2.29, 7.96, 1.34], [4.2, 1.25, 6.25], [6.63, 4.03, 5.95], [2.41, 9.84, 7.74], [6.67, 2.96, 10.37], [4.64, 3.85, 1.9], [1.69, 7.24, 4.38], [0.54, 0.78, 9.41], [6.69, 8.33, 4.79], [4.02, 1.76, 9.22], [2.08, 4.27, 3.75]]}}, "density": {"method": "The volume that VASP's r²SCAN gave after the learned potential's quench.", "known_error": "Against 31 measured amorphous metals it was 3% high on average, and its root-mean-square error in a change was 9%.", "g_per_cm3": 8.91}}